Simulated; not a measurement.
{"formula": "Ba2Bi2O2Se3", "space_group": "C2/m", "property": "dielectric response", "method": {"name": "r²SCAN perturbation theory for the field, and r²SCAN+rVV10 finite displacements for the vibrations, at 0 K", "program": "dft", "known_error": "In our tests of r²SCAN on salts of Pb or Bi, without spin–orbit coupling, the static permittivity was typically 17% from the measured one and up to 68% (12 crystals), and no electronic permittivity under 10 was compared with a measurement."}, "notes": ["The indices and the reflectance, at normal incidence, hold well below the gap and above the vibrations, and the polarisability is by Clausius and Mossotti's relation. A single permittivity is a mean over directions, and the single index and the reflectance follow from the mean electronic permittivity. The principal indices are listed lowest first, and the birefringence is their spread.", "Tensors have x along a and y in the plane of a and b, and a Born tensor is that of the atom at its site's listed position, with a row for each direction of the field. An element's sites are numbered in the structure's order.", "The listed frequencies are harmonic, at Γ and transverse, with each degenerate set given once. Stability away from Γ wasn't calculated.", "The remaining notes are on the crystal's structure and ground state.", "Without spin–orbit coupling, the gap in r²SCAN+rVV10 of a compound of Pb, Bi or Po can be far wider than the real one, as it is in PbTe and Bi₂Te₃.", "With spin–orbit coupling a gap in r²SCAN+rVV10 is usually too narrow, so it needn't be nearer the real one than the gap without."], "values": {"static_permittivity": 39.2, "electronic_permittivity": 8.07, "ionic_permittivity": 31.1, "refractive_index": 2.84, "principal_refractive_indices": [2.254, 2.903, 3.271], "birefringence": 1.017, "reflectance_below_the_gap": 0.23, "electronic_polarisability_Å3_per_formula_unit": 39.7, "static_permittivity_tensor": [[18.9, 0, 7.2], [0, 80.1, 0], [7.2, 0, 18.4]], "electronic_permittivity_tensor": [[7.36, 0, 1.56], [0, 10.7, 0], [1.56, 0, 6.15]], "born_charges_e": [{"site": "Ba", "mean": 3.01, "tensor": [[2.8, 0, 0.62], [0, 2.84, 0], [0.07, 0, 3.39]]}, {"site": "Bi", "mean": 4.63, "tensor": [[4.03, 0, 0.37], [0, 6.68, 0], [0.58, 0, 3.16]]}, {"site": "O", "mean": -2.72, "tensor": [[-2.52, 0, 0.49], [0, -2.42, 0], [0.75, 0, -3.22]]}, {"site": "Se1", "mean": -3.42, "tensor": [[-3.18, 0, -0.99], [0, -4.91, 0], [-1.44, 0, -2.18]]}, {"site": "Se2", "mean": -3.21, "tensor": [[-2.72, 0, -0.99], [0, -4.65, 0], [-0.69, 0, -2.25]]}], "infrared_active_frequencies_cm-1": [57, 63, 78, 89, 103, 127, 136, 140, 156, 276, 302, 504], "permittivity_that_each_adds": [13.5, 2.29, 8.94, 0.93, 1.34, 1.94, 0.0, 0.44, 0.07, 0.66, 0.46, 0.45], "other_optical_frequencies_cm-1": [50, 69, 69, 81, 86, 107, 110, 135, 160, 282, 291, 545], "highest_polar_longitudinal_frequency_cm-1": 569}, "structure": {"cell": {"a": 13.905, "b": 4.18, "c": 9.781, "beta": 123.6}, "sites": [["Ba", "4i", 0.0989, 0, 0.3963], ["Bi", "4i", 0.3135, 0, 0.8668], ["O", "4i", 0.3138, 0, 0.6543], ["Se", "2a", 0, 0, 0], ["Se", "4i", 0.3611, 0, 0.2709]], "relaxed_in": "r²SCAN+rVV10", "starting_structure": "a measured one from the Crystallography Open Database"}, "ground_state": {"method": "r²SCAN+rVV10", "program": "dft", "energy_above_hull_meV_per_atom": 0, "magnetic_order": "none"}, "notes_on_the_results": {"notes": ["Of the 31.1 that the ions add to the mean permittivity, 13.5 comes from the vibration at 57 cm⁻¹ (kinetic energy 56% Bi, 26% Ba and 17% Se) and 8.94 from that at 78 cm⁻¹ (58% Se and 42% Ba). The polar vibrations' mean frequency, weighted by what each adds and taken over inverse squares, is 68 cm⁻¹.", "The lowest optical vibration's kinetic energy is 76% Bi and 14% Ba, and the highest one's 95% O.", "The structure's symmetry forbids piezoelectricity.", "The remaining notes are on the crystal's structure and ground state.", "The crystal's relaxation began in space group P2_1/c with 18 atoms in the primitive cell, and ended within 0.03 Å of the higher symmetry of space group C2/m."]}, "run_times": {"this_property": ["r²SCAN+rVV10 finite-difference Γ-point phonons with their ground state (9 atoms, 81 k-points): 65 s on 16 vCPUs (AMD EPYC).", "r²SCAN DFPT permittivity and Born charges with their ground state (9 atoms, 81 k-points, further k-points of its own for the field's response): 65 s on 16 vCPUs (AMD EPYC).", "Together these used 35 vCPU-minutes."]}}